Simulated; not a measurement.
{"formula": "KClO3", "space_group": "P2_1/m", "property": "relaxed structure and ground state", "method": {"name": "revPBE+D3", "program": "dft", "in_general": "The crystal is relaxed with density functional theory in a plane-wave PAW code, using revPBE+D3, with spin. That is revPBE, a GGA functional, with the D3(BJ) correction for dispersion forces. DFT starts from a learned potential's guess (PET-MAD or PET-OMat) where that lies near the starting structure, and from the starting structure too where the guess goes far. A few collinear magnetic orders are tried wherever a moment survives, and the relaxation keeps the starting symmetry unless such an order lowers it. All this is at 0 K, for perfectly ordered crystals, without zero-point energy, spin–orbit coupling or a Hubbard U."}, "structure": {"cell": {"a": 4.756, "b": 5.678, "c": 7.072, "beta": 108.49}, "sites": [["K", "2e", 0.1451, 0.25, 0.2894], ["Cl", "2e", 0.4483, 0.25, 0.8252], ["O", "2e", 0.7828, 0.25, 0.8829], ["O", "4f", 0.3402, 0.0357, 0.6951]], "relaxed_in": "revPBE+D3", "starting_structure": "a measured one from the Crystallography Open Database", "before_relaxation": {"space_group": "P2_1/m", "cell": {"a": 4.63, "b": 5.568, "c": 6.968, "beta": 108.37}, "sites": [["K", "2e", 0.1469, 0.25, 0.2914], ["Cl", "2e", 0.4465, 0.25, 0.8255], ["O", "2e", 0.7844, 0.25, 0.8835], ["O", "4f", 0.3399, 0.0361, 0.6943]]}}, "values": {"volume_Å3_per_atom": 18.11, "density_g_per_cm3": 2.25, "formation_energy_eV_per_atom": -0.773, "band_gap_eV": 5.44, "least_direct_gap_eV": 5.44, "magnetic_order": "none"}, "measured": ["Measured at an unlisted temperature: a = 4.630 Å, b = 5.568 Å, c = 6.968 Å and β = 108.37° (Acta Crystallographica B 37, 913, 1981; COD 2106873). The relaxed volume is 6.2% larger. In the measured cell, the relaxed fractional coordinates put every atom within 0.02 Å of its measured place."], "notes_on_the_results": {"notes": ["Relaxed KClO₃: space group P2_1/m, 10 atoms in the primitive cell, 18.11 Å³ per atom, 2.25 g/cm³", "Neighbours: K has 9 O at 2.85 to 3.15 Å. Cl has 3 O at 1.51 Å. O1 has 1 Cl at 1.51 Å and 3 K (1 at 2.85 and 2 at 3.15 Å). O2 has 1 Cl at 1.51 Å and 3 K (1 at 2.85, 1 at 2.91 and 1 at 2.98 Å).", "Formation energy: −0.773 eV per atom, from bcc K (space group Im-3m), Cl₂ molecules and O₂ molecules.", "Magnetism: no moments survive from a start with parallel spins.", "Band gap (revPBE+D3): 5.44 eV, direct, at a point near k = (0.5, 0.28, −0.5). Here k is in the reciprocal axes of the conventional cell."]}, "run_times": {"this_calculation": ["revPBE+D3 single point, 2 runs (10 atoms): 6 s (216 k-points) and 7 s (48 k-points, spin-polarised) on 4 vCPUs (AMD EPYC).", "revPBE+D3 relaxation (10 atoms, 48 k-points, 8 steps): 7 s on 4 vCPUs (AMD EPYC).", "revPBE+D3 single point with band energies, 3 runs (10 atoms, 48 k-points): from 4 s (bands at 39 k-points) to 7 s (bands at 122 k-points) on 4 vCPUs (AMD EPYC), summing to 15 s.", "s-dftd3, D3 dispersion energies at several volumes (10 atoms): 2 s on 4 vCPUs (AMD EPYC).", "Together these used 2.5 vCPU-minutes."]}}